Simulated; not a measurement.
{"formula": "BiInTe2", "space_group": "R3m", "property": "surface energy and work function", "of": {"face": "(0 1 -1 2)", "terminations": ["Te, with Bi at 0.67 Å, Te at 1.31 Å and In at 1.93 Å beneath it as cut", "In, with Te at 0.62 Å beneath it as cut"]}, "method": {"name": "r²SCAN+rVV10 on a slab", "program": "dft", "known_error": "In our r²SCAN tests, work functions were 0.2 eV too low on average and up to 0.7 (37 faces of 16 crystals), and five elements' mean surface energies within 21% of measurement; compounds' are untested."}, "notes": ["The surface stress is rough: in our test on one face of a metal, it went from 0.8 to 1.9 N/m with the mesh and the thickness.", "The cut breaks 5.3 Bi–Te (3.12 to 3.19 Å) and 5.3 In–Te (3.24 to 3.49 Å) bonds per nm², for the two new faces together.", "The slab's two sides differ, so its energy and stress are their means, and any pair of numbers is in the order of the terminations.", "The slab is bare and stoichiometric. A learned potential (PET-OMat) chose its cut and starting positions, from which r²SCAN+rVV10 relaxed it, with its middle held. A reconstruction may have been missed, and no other thickness was tried.", "The values leave out spin–orbit coupling."], "caution": "The crystal's structure or ground state is in some doubt; see the notes after the results.", "structure": {"cell": {"a": 4.412, "c": 24.324}, "sites": [["Bi", "3a", 0, 0, 0], ["In", "3a", 0, 0, 0.1724], ["Te", "3a", 0, 0, 0.4075], ["Te", "3a", 0, 0, 0.5879]], "relaxed_in": "r²SCAN+rVV10", "starting_structure": "a calculated one from the Alexandria database", "slab": {"atoms": 16, "thickness_A": 14.6, "surface_cell": {"a": 4.41, "b": 8.5, "gamma": 90.0}}}, "values": {"mean_surface_energy_J_per_m2": 0.4, "work_function_eV": [4.45, 3.7], "mean_tensile_surface_stress_averaged_over_directions_N_per_m": 0.2, "outer_atoms_move_out_from_slab_middle_A": [{"Te": -0.29}, {"In": -0.11}]}, "ground_state": {"method": "r²SCAN+rVV10", "program": "dft", "energy_above_hull_meV_per_atom": 90, "magnetic_order": "none"}, "notes_on_the_results": {"notes": ["The slab has a gap of 0.19 eV, at whose middle the Fermi level is taken.", "Another cut of this face gives 0.42 J/m², as the mean of its two sides.", "The remaining notes are on the crystal's structure and ground state.", "Another structure of this formula, one built by analogy with a form of TlBiTe₂, in space group R-3m, lies 45 meV per atom below the crystal.", "The ground state's bands, in r²SCAN+rVV10, touch or overlap only slightly, and that functional can close a real gap."]}, "run_times": {"this_property": ["The learned potential PET-OMat, first guess at the structure, which DFT may not use (4 atoms): 9 s on 4 vCPUs (AMD EPYC).", "The learned potential PET-OMat, screening and relaxations of candidate slabs, 3 runs (at most 112 atoms): from 43 s (1 face) to 2.4 min (12 faces) on 16 vCPUs (AMD EPYC), summing to 3.9 min.", "r²SCAN+rVV10 relaxation in a fixed cell, 5 runs (cell with vacuum): from 36 s (16 atoms, 45 k-points, 5 steps) to 2.2 min (32 atoms, 25 k-points, 6 steps) on 16 vCPUs (AMD EPYC), summing to 6.5 min.", "r²SCAN+rVV10 single point, 8 runs: from 31 s (8 atoms, 832 k-points) to 95 s (32 atoms, 52 k-points, cell with vacuum) on 16 vCPUs (AMD EPYC), summing to 6.8 min.", "r²SCAN+rVV10 single point, 2 runs (4 atoms, 1,638 k-points): 97 s to 1.7 min each on 4 vCPUs (AMD EPYC).", "r²SCAN+rVV10 single point with band energies, 4 runs (cell with vacuum): from 48 s (16 atoms, 104 k-points, bands at 26 k-points) to 2.5 min (32 atoms, 49 k-points, bands at 20 k-points) on 16 vCPUs (AMD EPYC), summing to 5.7 min.", "Together these used 6.3 vCPU-hours.", "These runs were for 5 cuts of its faces together."]}}